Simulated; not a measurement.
{"formula": "CuCoF4", "space_group": "Cmmm", "property": "surface energy and band edges", "of": {"face": "(0 1 0)", "termination": "F, with CuCoF2 at 1.29 Å beneath it as cut"}, "method": {"name": "r²SCAN+U (U = 2.3 eV on Co) on a slab", "program": "dft"}, "notes": ["The cut breaks 9.3 Cu–F (1.89 Å) bonds per nm², for the two new faces together.", "In the slab, the orbitals that have a U started from the crystal's own filling. The free atoms were slightly shaken. The outer ions' other fillings weren't searched, and one may lie lower.", "The slab is bare and stoichiometric. A learned potential (PET-OMat) chose its cut and starting positions, from which r²SCAN+U relaxed it, with its middle held.", "The remaining notes are on the crystal's structure and ground state.", "r²SCAN+U can choose the wrong magnetic order, or give one to a crystal that really has none."], "caution": "Some of these results are doubtful; see the notes after them.", "structure": {"cell": {"a": 6.597, "b": 6.375, "c": 3.243}, "sites": [["Cu", "2a", 0, 0, 0], ["Co", "2c", 0.5, 0, 0.5], ["F", "4h", 0.2002, 0, 0.5], ["F", "4i", 0, 0.2969, 0]], "relaxed_in": "r²SCAN+U (U = 2.3 eV on Co)", "starting_structure": "a calculated one from the Open Quantum Materials Database", "slab": {"atoms": 24, "thickness_A": 12.8, "surface_cell": {"a": 3.24, "b": 6.6, "gamma": 90.0}}}, "values": {"surface_energy_J_per_m2": null, "ionisation_energy_eV": null, "electron_affinity_eV": null}, "ground_state": {"method": "r²SCAN+U", "program": "dft", "energy_above_hull_meV_per_atom": 19, "magnetic_order": "ferrimagnetic"}, "notes_on_the_results": {"notes": ["The slab, or the cell that it's set against, may not have kept the crystal's state of spins and orbitals, since the slab has under a quarter of that cell's gap. So its figures are unreliable, and none is given as a value.", "The remaining notes are on the crystal's structure and ground state.", "The crystal has moments on Cu, which has no U, and in our tests on such compounds the gap in r²SCAN+U was typically a third of HSE06's."], "on_the_method": {"known_error": "None applies, since it gives no value."}}, "run_times": {"this_property": ["The learned potential PET-OMat, first guess at the structure, which DFT may not use (6 atoms): 6 s on 4 vCPUs (AMD EPYC).", "The learned potential PET-OMat, screening and relaxations of candidate slabs, 3 runs (at most 96 atoms): from 25 s (1 face) to 4.1 min (13 faces) on 16 vCPUs, summing to 5.2 min.", "r²SCAN+U relaxation in a fixed cell, 12 runs (spin-polarised): from 15 s (6 atoms, 504 k-points, 6 steps) to 3.7 min (30 atoms, 35 k-points, cell with vacuum, 7 steps) on 16 vCPUs, summing to 19 min.", "r²SCAN+U single point, 3 runs (6 atoms, spin-polarised): from 26 s (495 k-points) to 39 s (455 k-points) on 4 vCPUs (Intel Xeon), summing to 92 s.", "r²SCAN+U single point, 13 runs (spin-polarised): from 7 s (24 atoms, 12 k-points, cell with vacuum) to 4.5 min (30 atoms, 63 k-points, cell with vacuum) on 16 vCPUs, summing to 19 min.", "r²SCAN+U single point with band energies, 3 runs (spin-polarised, cell with vacuum): from 56 s (30 atoms, 63 k-points, bands at 53 k-points) to 6.3 min (60 atoms, 25 k-points, bands at 38 k-points) on 16 vCPUs, summing to 12 min.", "r²SCAN+U single point with band energies, 2 runs (6 atoms, bands at 1 k-point, spin-polarised): 11 s (128 k-points) and 14 s (250 k-points) on 4 vCPUs (Intel Xeon).", "HSE06 single point (6 atoms, 128 k-points, spin-polarised): 13 s on 16 vCPUs (AMD EPYC).", "HSE06 single point, 3 runs (spin-polarised, cell with vacuum): from 17 min (18 atoms, 20 k-points) to 48 min (36 atoms, 9 k-points) on 16 vCPUs (Intel Xeon), summing to 89 min.", "HSE06 single point, with its SCF unconverged (36 atoms, 9 k-points, spin-polarised, cell with vacuum): 10 min on 16 vCPUs (Intel Xeon).", "Together these used 41 vCPU-hours.", "These runs were for 4 cuts of its faces together."]}}